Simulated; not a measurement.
{"formula": "KC4N3", "space_group": "P-1", "property": "band gap", "method": {"name": "HSE06, without phonons or spin–orbit coupling, but for the values that name the coupling", "program": "dft", "known_error": "In our tests on crystals other than halides to which it gave 4 to 6 eV, HSE06 missed 14 measured band gaps by 0.4 eV on average, nearly always too narrow, and 28 edges of absorption by as much, either way."}, "notes": ["HSE06's band edges were sought on its k-mesh, at points where the ground state's bands lie at or near their edges, and where its own levels pointed to a narrower gap. So a place that symmetry doesn't fix is usually taken from those bands, and is only rough.", "Coordinates of k are in the reciprocal axes of the conventional cell."], "values": {"band_gap_eV": 5.11, "gap_type": "direct", "valence_top_at": "near k = (0, 0.08, −0.42)", "conduction_bottom_at": "near k = (0, 0.08, −0.42)", "least_direct_gap_eV": 5.11, "band_gap_with_spin_orbit_eV": 5.1}, "structure": {"cell": {"a": 3.851, "b": 8.705, "c": 8.831, "alpha": 75.38, "beta": 87.81, "gamma": 90.58}, "sites": [["K", "2i", 0.2149, 0.3269, 0.1996], ["C", "2i", 0.342, 0.0324, 0.8003], ["C", "2i", 0.3347, 0.3114, 0.8032], ["C", "2i", 0.4218, 0.1921, 0.7295], ["C", "2i", 0.4249, 0.7661, 0.4218], ["N", "2i", 0.2786, 0.8985, 0.8546], ["N", "2i", 0.2639, 0.4139, 0.8611], ["N", "2i", 0.2972, 0.7316, 0.5476]], "relaxed_in": "r²SCAN", "starting_structure": "a calculated one from the Materials Project"}, "ground_state": {"method": "r²SCAN", "program": "dft", "energy_above_hull_meV_per_atom": 278, "band_gap_eV": 4.18, "magnetic_order": "none"}, "notes_on_the_results": {"notes": ["The valence bands are as high at a point near k = (0.02, 0.11, −0.26), to within 0.01 eV.", "The gap with spin–orbit coupling is HSE06's, less the 0.01 eV that the coupling takes from the gap in r²SCAN on this structure."]}, "run_times": {"this_property": ["HSE06 single point with band energies (16 atoms, 20 k-points, bands at 9 k-points): 14 s on 16 vCPUs (AMD EPYC).", "r²SCAN+SOC single point with band energies (16 atoms, 48 k-points, with a search for the band edges over many further k-points): 12 s on 16 vCPUs (AMD EPYC).", "Together these used 6.9 vCPU-minutes.", "Of these, the runs added for a study of the band edges with spin–orbit coupling (methods run: r²SCAN+SOC) used 3.2 vCPU-minutes.", "A calculation may also rest on runs that weren't added for it."]}}